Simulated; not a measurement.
{"formula": "DyScSb", "space_group": "P4/nmm", "property": "electric field gradients and quadrupole couplings", "method": {"name": "r²SCAN+rVV10", "program": "our DFT code", "known_error": "In our tests on 74 crystals, none a known magnet or with a U, 83 quadrupole couplings lay typically 10% from the measured ones, but small ones can be far off, and in four salts with nearly degenerate d orbitals Fe's Mössbauer splittings were mostly 1.6 to 3 times too large."}, "notes": ["The gradients are for atoms at rest. Vzz is the tensor's principal value of largest size. A coupling is the size of eQVzz/h, for the isotope's tabulated quadrupole moment Q (Stone, IAEA, INDC(NDS)-0833, 2021).", "Spin–orbit coupling is left out, which can move the gradients at and beside Sb. In our tests it moved some heavy elements' by next to nothing, and Bi's in Bi₂Se₃ by over half.", "The gradients are those of the magnetic state, whose order, uneven filling of the orbitals or slight distortion can give a site a gradient or an asymmetry that the structure's symmetry forbids. Where it makes a site's atoms differ, the largest is given. An NQR line leaves out the hyperfine field of that order, which would split it.", "In our tests on five metals of lanthanides with 4f in the core, each relaxed in both codes, our DFT code's and VASP's gradients at atoms other than the lanthanide and Pt differed by up to a quarter, and small ones and their asymmetries by more.", "Any hyperfine field from the 4f moments of Dy is left out.", "The remaining notes are on the crystal's structure and ground state.", "Dy is calculated as trivalent, with its 4f electrons held in the core, so their moment and levels are left out. Its PAW file is pslibrary's, regenerated with an added f projector that was set by agreement with VASP.", "The ground state's values with spin–orbit coupling are our DFT code's without it, plus the changes that VASP finds in r²SCAN, since our DFT code can't add it with our PAW files that hold 4f electrons in the core."], "caution": "Some of these results are doubtful; see the notes after them.", "structure": {"origin_choice": 2, "cell": {"a": 4.31, "c": 8.141}, "sites": [["Dy", "2c", 0.25, 0.25, 0.3498], ["Sc", "2a", 0.75, 0.25, 0], ["Sb", "2c", 0.25, 0.25, 0.7342]], "relaxed_in": "r²SCAN+rVV10", "starting_structure": "a calculated one from the Materials Project"}, "values": {"sites": {"Dy": {"Vzz_1e21_V_per_m2": null}, "Sc": {"Vzz_1e21_V_per_m2": -0.23, "asymmetry": 0.0, "isotope": "45Sc", "quadrupole_coupling_size_MHz": 1.22, "highest_NQR_line_MHz": 0.261}, "Sb": {"Vzz_1e21_V_per_m2": 2.89, "asymmetry": 0.0, "Vzz_axis": "along c (towards a neighbouring Dy)", "isotope": "121Sb", "quadrupole_coupling_size_MHz": 37.9, "highest_NQR_line_MHz": 11.4}}}, "ground_state": {"method": "r²SCAN+rVV10", "program": "our DFT code", "energy_above_hull_meV_per_atom": 0, "magnetic_order_without_4f_moments": "ferromagnetic", "kind_of_order_is_decided_in_this_method": false}, "notes_on_the_results": {"notes": ["In 10²¹ V/m², Vzz comes out as −8.97 (asymmetry 0.00) at Dy. That isn't given as a value, since the 4f electrons are frozen as a round shell, which leaves out their own gradient.", "By Löwdin's projections, Sb's p orbital along the axis of Vzz holds 1.32 electrons, and the two across it 1.31 each on average. These counts move charge from anions to cations, so they compare only between sites with like neighbours, and to about 0.03 electron. In our tests an imbalance of under 0.2 electron followed the gradient poorly.", "At Sc, a coarser mesh of k-points may change the gradient by up to a quarter, or by 0.04 × 10²¹ V/m² where it is small.", "The remaining notes are on the crystal's structure and ground state.", "Learned potentials relaxed some other structures of this formula and put them higher, and DFT didn't calculate them, so one may still be lower.", "The magnetic order is undecided, since the lowest states are too close to rank with confidence. DFT often gives a metal weak moments, outside its 4f shells, that the real one lacks, so this one's may not be real."]}, "run_times": {"this_property": ["Our DFT code, r²SCAN+rVV10 single point with electric field gradients, 2 runs (6 atoms, spin-polarised): 22 s (1,210 k-points) and 28 s (2,560 k-points) on 16 vCPUs (AMD EPYC).", "Our DFT code, r²SCAN+rVV10 single point (6 atoms, 576 k-points, spin-polarised): 52 s on 4 vCPUs (AMD EPYC).", "Together these used 17 vCPU-minutes."]}}